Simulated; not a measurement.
{"formula": "TiVZn2", "space_group": "P4/mmm", "property": "Bader charges", "method": {"name": "r²SCAN, with Bader's analysis of the density", "program": "our DFT code", "known_error": "In our tests on over 100 crystals, our DFT code's and VASP's mean charges of an element differed by 0.01 e in the median, and by about 0.3 e at most, in perchlorates, where our DFT code's match a calculation with all the electrons."}, "notes": ["A Bader charge is not an oxidation state: in a salt it's usually smaller, and in an alloy it also counts how the atoms share the space.", "Our own script averages the atoms' charges, and gives any maximum of the density on a bond between two like atoms of a non-metal or metalloid to those atoms.", "Electrons between the atoms, as in an electride, count as an atom's unless the density has a maximum there.", "The remaining notes are on the crystal's structure and ground state.", "r²SCAN can give a metal moments that are too large, or that the real one lacks, and can choose the wrong order."], "caution": "The crystal's structure or ground state is in some doubt; see the notes after the results.", "values": {"mean_charges_e": {"Ti": 1.09, "V": 0.5, "Zn": -0.79}, "mean_basin_volumes_Å3": {"Ti": 11.3, "V": 13.3, "Zn": 16.8}}, "structure": {"cell": {"a": 3.829, "c": 3.969}, "sites": [["Ti", "1a", 0, 0, 0], ["V", "1c", 0.5, 0.5, 0], ["Zn", "2e", 0, 0.5, 0.5]], "relaxed_in": "r²SCAN", "starting_structure": "a calculated one from the Alexandria database"}, "ground_state": {"method": "r²SCAN", "program": "our DFT code", "energy_above_hull_meV_per_atom": 60, "magnetic_order": "antiferromagnetic"}, "notes_on_the_results": {"notes": ["The remaining notes are on the crystal's structure and ground state.", "In its magnetic order, a distortion strains the crystal by up to 1.0%, which is averaged out in the structure that is given."]}, "run_times": {"this_property": ["Our DFT code, r²SCAN single point with Bader charges (8 atoms, 12×12×12 k-mesh, spin-polarised): 40 s on 16 vCPUs (AMD EPYC)."]}}